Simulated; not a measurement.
{"formula": "AgAuF4", "space_group": "Fddd", "property": "infrared spectrum", "method": {"name": "r²SCAN, from the harmonic vibrations at Γ and the Born charges", "program": "dft", "known_error": "In our tests of r²SCAN on 200 measured infrared and Raman lines of 41 crystals, half of the frequencies were within 1.6% and nine in ten within 7%, soft ones worst, but no intensity was compared with a measurement."}, "notes": ["By symmetry, the optical modes are 3Ag + 5B1g + 5B2g + 5B3g, seen in Raman spectra alone; 4B1u + 4B2u + 4B3u, seen in infrared spectra alone; and 3Au, seen in neither.", "Only a few kinds of bond are examined in naming a mode's motion, so it may also stretch others.", "The lines are at their harmonic, transverse frequencies. Stability away from Γ wasn't calculated. Intensities are areas, averaged over directions and for a mole of the formula as it's written. A relative one has the largest as 100, and is null where symmetry forbids the line. Brackets give the direction of the field that is absorbed. Only the main shares of the kinetic energy are given.", "The values leave out spin–orbit coupling.", "The remaining notes are on the crystal's structure and ground state.", "r²SCAN puts Cu's and Ag's filled d levels too high, so such a compound's gap is typically 1 to 2 eV too narrow, and can close."], "structure": {"origin_choice": 2, "cell": {"a": 7.063, "b": 9.338, "c": 10.94}, "sites": [["Ag", "8a", 0.125, 0.125, 0.125], ["Au", "8b", 0.125, 0.125, 0.625], ["F", "32h", 0.0781, 0.3621, 0.9954]], "relaxed_in": "r²SCAN", "starting_structure": "a calculated one from the Alexandria database"}, "values": {"infrared_active_lines": 12, "strongest_line_cm-1": 543, "its_intensity_km_per_mol": 389, "total_intensity_km_per_mol": 840, "highest_polar_longitudinal_frequency_cm-1": 590, "lines": [{"frequency_cm-1": 53, "symmetry": "B1g", "relative_intensity": null, "raman_active": true, "kinetic_energy": "Au 68%, F 27%", "motion": "shifts AuF₄ groups"}, {"frequency_cm-1": 55, "symmetry": "B2g", "relative_intensity": null, "raman_active": true, "kinetic_energy": "Ag 97%"}, {"frequency_cm-1": 56, "symmetry": "B3g", "relative_intensity": null, "raman_active": true, "kinetic_energy": "Au 48%, Ag 35%, F 17%", "motion": "shifts AuF₄ groups"}, {"frequency_cm-1": 59, "symmetry": "B2u (∥ b)", "relative_intensity": 4, "raman_active": false, "kinetic_energy": "Ag 72%, Au 22%"}, {"frequency_cm-1": 66, "symmetry": "B1u (∥ c)", "relative_intensity": 4, "raman_active": false, "kinetic_energy": "Ag 71%, Au 23%"}, {"frequency_cm-1": 73, "symmetry": "B1g", "relative_intensity": null, "raman_active": true, "kinetic_energy": "Ag 95%"}, {"frequency_cm-1": 85, "symmetry": "B3u (∥ a)", "relative_intensity": 0, "raman_active": false, "kinetic_energy": "F 100%", "motion": "turns AuF₄ groups"}, {"frequency_cm-1": 94, "symmetry": "B2u (∥ b)", "relative_intensity": 0, "raman_active": false, "kinetic_energy": "F 100%", "motion": "turns AuF₄ groups"}, {"frequency_cm-1": 95, "symmetry": "B2g", "relative_intensity": null, "raman_active": true, "kinetic_energy": "Au 91%", "motion": "shifts AuF₄ groups"}, {"frequency_cm-1": 119, "symmetry": "B2g", "relative_intensity": null, "raman_active": true, "kinetic_energy": "F 96%", "motion": "turns AuF₄ groups"}, {"frequency_cm-1": 132, "symmetry": "B3g", "relative_intensity": null, "raman_active": true, "kinetic_energy": "Ag 63%, Au 29%"}, {"frequency_cm-1": 134, "symmetry": "B3u (∥ a)", "relative_intensity": 10, "raman_active": false, "kinetic_energy": "Ag 69%, Au 24%"}, {"frequency_cm-1": 143, "symmetry": "B1u (∥ c)", "relative_intensity": 0, "raman_active": false, "kinetic_energy": "F 99%", "motion": "turns AuF₄ groups"}, {"frequency_cm-1": 147, "symmetry": "B1g", "relative_intensity": null, "raman_active": true, "kinetic_energy": "F 97%", "motion": "turns AuF₄ groups"}, {"frequency_cm-1": 181, "symmetry": "B3g", "relative_intensity": null, "raman_active": true, "kinetic_energy": "F 99%", "motion": "turns AuF₄ groups"}, {"frequency_cm-1": 190, "symmetry": "Au", "relative_intensity": null, "raman_active": false, "kinetic_energy": "F 100%", "motion": "bends AuF₄ groups"}, {"frequency_cm-1": 194, "symmetry": "Ag", "relative_intensity": null, "raman_active": true, "kinetic_energy": "F 100%", "motion": "bends AuF₄ groups"}, {"frequency_cm-1": 217, "symmetry": "B2u (∥ b)", "relative_intensity": 18, "raman_active": false, "kinetic_energy": "F 73%, Au 27%", "motion": "bends AuF₄ groups"}, {"frequency_cm-1": 241, "symmetry": "Ag", "relative_intensity": null, "raman_active": true, "kinetic_energy": "F 100%", "motion": "bends AuF₄ groups"}, {"frequency_cm-1": 245, "symmetry": "B1g", "relative_intensity": null, "raman_active": true, "kinetic_energy": "F 90%", "motion": "bends AuF₄ groups"}, {"frequency_cm-1": 251, "symmetry": "B1u (∥ c)", "relative_intensity": 3, "raman_active": false, "kinetic_energy": "F 92%", "motion": "bends AuF₄ groups"}, {"frequency_cm-1": 256, "symmetry": "Au", "relative_intensity": null, "raman_active": false, "kinetic_energy": "F 100%", "motion": "bends AuF₄ groups"}, {"frequency_cm-1": 261, "symmetry": "B3u (∥ a)", "relative_intensity": 4, "raman_active": false, "kinetic_energy": "F 92%", "motion": "bends AuF₄ groups"}, {"frequency_cm-1": 269, "symmetry": "B2g", "relative_intensity": null, "raman_active": true, "kinetic_energy": "F 93%", "motion": "bends AuF₄ groups"}, {"frequency_cm-1": 275, "symmetry": "B3g", "relative_intensity": null, "raman_active": true, "kinetic_energy": "F 95%", "motion": "bends AuF₄ groups"}, {"frequency_cm-1": 510, "symmetry": "B2u (∥ b)", "relative_intensity": 0, "raman_active": false, "kinetic_energy": "F 100%", "motion": "stretches Au–F antisymmetrically"}, {"frequency_cm-1": 511, "symmetry": "B2g", "relative_intensity": null, "raman_active": true, "kinetic_energy": "F 100%", "motion": "stretches Au–F antisymmetrically"}, {"frequency_cm-1": 522, "symmetry": "Ag", "relative_intensity": null, "raman_active": true, "kinetic_energy": "F 100%", "motion": "stretches Au–F symmetrically"}, {"frequency_cm-1": 535, "symmetry": "Au", "relative_intensity": null, "raman_active": false, "kinetic_energy": "F 100%", "motion": "stretches Au–F symmetrically"}, {"frequency_cm-1": 540, "symmetry": "B1u (∥ c)", "relative_intensity": 72, "raman_active": false, "kinetic_energy": "F 83%, Au 17%", "motion": "stretches Au–F antisymmetrically"}, {"frequency_cm-1": 542, "symmetry": "B3g", "relative_intensity": null, "raman_active": true, "kinetic_energy": "F 82%, Au 18%", "motion": "stretches Au–F antisymmetrically"}, {"frequency_cm-1": 543, "symmetry": "B3u (∥ a)", "relative_intensity": 100, "raman_active": false, "kinetic_energy": "F 81%, Au 19%", "motion": "stretches Au–F antisymmetrically"}, {"frequency_cm-1": 549, "symmetry": "B1g", "relative_intensity": null, "raman_active": true, "kinetic_energy": "F 82%, Au 18%", "motion": "stretches Au–F antisymmetrically"}]}, "ground_state": {"method": "r²SCAN", "program": "dft", "energy_above_hull_meV_per_atom": 41, "magnetic_order": "none"}, "notes_on_the_results": {"notes": ["The Born charges, as means over directions and each element's atoms, are 1.42 for Ag, 2.21 for Au and −0.91 for F. A line's dipole needn't follow from the mean Born charges, since their principal values run from 1.20 to 1.85 for Ag, from 1.10 to 2.82 for Au and from −1.70 to −0.45 for F.", "The remaining notes are on the crystal's structure and ground state.", "The crystal lies 41 meV per atom above another structure of this formula, a measured one (COD 4331391) in space group I4/mcm."]}, "run_times": {"this_property": ["r²SCAN DFPT Γ-point phonons, permittivity and Born charges with their ground state (12 atoms, 105 k-points, further k-points of its own for the field's response): 54 s on 16 vCPUs (Intel Xeon)."]}}